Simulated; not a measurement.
{"formula": "BaCuBe2F8", "space_group": "C2/m", "property": "Bader charges", "method": {"name": "r²SCAN+U (U = 3 eV on Cu), with Bader's analysis of the density", "program": "our DFT code", "known_error": "In our tests on over 100 crystals, our DFT code's and VASP's mean charges of an element differed by 0.01 e in the median, and by about 0.3 e at most, in perchlorates, where our DFT code's match a calculation with all the electrons."}, "notes": ["Sites are numbered by element in the order of the structure's list, and are given only where an element's atoms differ by 0.05 e or more.", "A Bader charge is not an oxidation state: in a salt it's usually smaller, and in an alloy it also counts how the atoms share the space.", "Our own script averages the atoms' charges, and gives any maximum of the density on a bond between two like atoms of a non-metal or metalloid to those atoms.", "The remaining notes are on the crystal's structure and ground state.", "In our tests on five chlorides and bromides, the gap in r²SCAN with a U was up to 1.5 eV too narrow. We have tested no fluoride, whose gap may be several eV too narrow.", "r²SCAN+U can choose the wrong magnetic order, or give one to a crystal that really has none."], "caution": "The crystal's structure or ground state is in some doubt; see the notes after the results.", "structure": {"cell": {"a": 7.885, "b": 5.318, "c": 7.68, "beta": 97.52}, "sites": [["Ba", "2a", 0, 0, 0], ["Cu", "2c", 0, 0, 0.5], ["Be", "4i", 0.3788, 0, 0.7124], ["F", "4i", 0.2375, 0, 0.5546], ["F", "4i", 0.3158, 0, 0.8975], ["F", "8j", 0.0106, 0.2603, 0.2956]], "relaxed_in": "r²SCAN+U (U = 3 eV on Cu)", "starting_structure": "a calculated one from the Alexandria database"}, "values": {"mean_charges_e": {"Ba": 1.77, "Cu": 1.5, "Be": 1.78, "F": -0.85}, "charges_of_unlike_sites_e": {"F1": -0.82, "F2": -0.89, "F3": -0.86}, "mean_basin_volumes_Å3": {"Ba": 24.6, "Cu": 8.7, "Be": 1.3, "F": 15.1}}, "ground_state": {"method": "r²SCAN+U", "program": "our DFT code", "energy_above_hull_meV_per_atom": 37, "magnetic_order": "ferromagnetic", "kind_of_order_is_decided_in_this_method": false}, "notes_on_the_results": {"notes": ["The basins leave out 2% of the cell, where the density is under 0.001 electrons per bohr³.", "The remaining notes are on the crystal's structure and ground state.", "The magnetic order is undecided, since the lowest states are too close to rank with confidence.", "The gap depends on the order: in r²SCAN+U and on the same k-points, another state, with opposed spins and no net moment, has a gap that is 0.12 eV wider."]}, "run_times": {"this_property": ["Our DFT code, r²SCAN+U single point with Bader charges (12 atoms, 256 k-points, spin-polarised): 36 s on 16 vCPUs (Intel Xeon)."]}}